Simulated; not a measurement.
{"formula": "LuPt3", "space_group": "Pm-3m", "property": "relaxed structure and ground state", "method": {"name": "BEEF-vdW", "program": "VASP 6.6.1", "in_general": "The crystal is relaxed with density functional theory in VASP, a plane-wave PAW code, using BEEF-vdW, a nonlocal van der Waals functional that was trained on molecules, solids and surfaces, with spin. DFT starts from a learned potential's guess (PET-MAD or PET-OMat) where that lies near the starting structure, and from the starting structure too where the guess goes far. A few collinear magnetic orders are tried wherever a moment survives, and the relaxation keeps the starting symmetry unless such an order lowers it. All this is at 0 K, for perfectly ordered crystals, without zero-point energy, spin–orbit coupling or a Hubbard U. VASP gives the energies, forces and stresses, and our own optimiser moves the atoms and the cell, with the stress corrected for the finite cutoff."}, "values": {"volume_Å3_per_atom": 17.39, "density_g_per_cm3": 18.15, "formation_energy_eV_per_atom": -1.023, "band_gap_eV": 0.0, "magnetic_order": "none"}, "structure": {"cell": {"a": 4.112}, "sites": [["Lu", "1a", 0, 0, 0], ["Pt", "3c", 0, 0.5, 0.5]], "relaxed_in": "BEEF-vdW", "starting_structure": "a measured one from the Crystallography Open Database", "before_relaxation": {"space_group": "Pm-3m", "cell": {"a": 4.027}, "sites": [["Lu", "1a", 0, 0, 0], ["Pt", "3c", 0, 0.5, 0.5]]}}, "measured": ["Measured at an unlisted temperature: a = 4.027 Å (Erdmann and Keller, Journal of Solid State Chemistry 7, 40, 1973; COD 1523563). The relaxed volume is 6.5% larger."], "notes_on_the_results": {"notes": ["Relaxed LuPt₃: space group Pm-3m, 4 atoms in the primitive cell, 17.39 Å³ per atom, 18.15 g/cm³", "Neighbours: Lu has 12 Pt at 2.91 Å [cuboctahedron]. Pt has 4 Lu at 2.91 Å and 8 Pt at 2.91 Å [cuboctahedron].", "Formation energy: −1.023 eV per atom, from hcp Lu (space group P6_3/mmc) and fcc Pt (space group Fm-3m, ferromagnetic in BEEF-vdW, unlike the real metal).", "Magnetism: no moments. No lower state came from starting with parallel or opposed spins.", "Band gap (BEEF-vdW): none, so it is a metal. The density of states at the Fermi level, averaged over about 0.1 eV, is 0.80 per eV per atom."]}, "run_times": {"this_calculation": ["VASP, BEEF-vdW single point, 10 runs (light settings): from 15 s (4 atoms, 5×5×5 k-mesh, spin-polarised) to 2.1 min (8 atoms, 216 k-points, spin-polarised) on 16 vCPUs, summing to 8.9 min.", "The learned potential PET-OMat, finite-difference Hessian to precondition DFT's relaxation, 2 runs (4 atoms): 9 to 10 s each on 4 vCPUs (AMD EPYC).", "VASP, BEEF-vdW relaxation, 2 runs (4 atoms, 3 steps): 53 s (7×7×7 k-mesh) and 94 s (1,458 k-points) on 16 vCPUs (AMD EPYC).", "VASP, BEEF-vdW single point with band energies (4 atoms, 686 k-points, bands at 78 k-points): 43 s on 16 vCPUs (Intel Xeon).", "Together these used 3.2 vCPU-hours."]}}